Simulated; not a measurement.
{"formula": "Mg2CdZnO4", "space_group": "I-42m", "property": "point defect", "of": {"defect": "O vacancy"}, "method": {"name": "HSE06 supercell at one k-point, with the atoms held where r²SCAN left them after a search in PBEsol, and corrected for its size", "program": "VASP 6.6.1, with our DFT code for the band gap and the permittivities, and pydefect 0.10.1 for the correction", "known_error": "Seven anion vacancies' levels were 0.5 eV from measured ones on average."}, "notes": ["Charges from +2 to 0 were calculated, in a supercell of 80 atoms whose images lie 10.4 Å apart. There, at one mean-value k-point, away from Γ, VASP relaxed seven defect structures with PBEsol, and then, with r²SCAN, the best at each charge that the defect held. A relaxation stops, often at its first step in the second functional, once it is predicted to gain under 4 meV more in the first or 8 meV in the second, and that gain is counted. One that runs out of steps may have up to 50 meV left. The size correction (after Kumagai and Oba) uses a static permittivity of 7.2 to 7.5 by axis.", "The remaining notes are on the crystal's structure and ground state.", "The gap of an oxide of Zn, Cd, In or tetravalent Sn in r²SCAN is often half the real one."], "caution": "Some of these results are doubtful; see the notes after them.", "structure": {"cell": {"a": 4.707, "c": 9.241}, "sites": [["Mg", "4d", 0, 0.5, 0.25], ["Cd", "2a", 0, 0, 0], ["Zn", "2b", 0, 0, 0.5], ["O", "8i", 0.2304, 0.2304, 0.3649]], "relaxed_in": "r²SCAN", "starting_structure": "a calculated one from the Alexandria database"}, "values": {"host_band_gap_eV": 2.99, "stable_charges": [2, 1, 0], "further_charges_may_be_stable": true, "transition_levels": [{"charges": "+2/+1", "above_valence_band_eV": 1.59, "below_conduction_band_eV": 1.4}, {"charges": "+1/0", "above_valence_band_eV": 1.76, "below_conduction_band_eV": 1.22}]}, "ground_state": {"method": "r²SCAN", "program": "our DFT code", "energy_above_hull_meV_per_atom": 99, "magnetic_order": "none"}, "notes_on_the_results": {"notes": ["VASP then ran HSE06 on three of the defect's structures and on the perfect cell, with the atoms held. Those are the states that were stable in r²SCAN or might become so, and the hybrid hasn't tested any other charge. The valence-band top is the perfect cell's highest level, moved by r²SCAN's step from its k-point to the true top, and the gap of 3.0 eV is HSE06's by our DFT code.", "As the Fermi level rises through the gap, the defect's charge goes from +2 to +1, then 0. (+2/+1) lies 1.59 eV above the valence-band top and 1.40 eV below the conduction-band bottom. (+1/0) lies 1.76 eV above the valence-band top and 1.22 eV below the conduction-band bottom. No negative state was found to be stable in the gap.", "Counting from the valence-band top, the study from r²SCAN's energies, in the same gap, has (+2/+1) at 1.53 eV; (+1/0) at 1.74 eV.", "At a charge of +2, its 2 nearest Mg (at first 1.98 Å away) move about 0.45 Å outwards, its nearest Zn (at first 1.98 Å away) moves about 0.45 Å outwards, and its nearest Cd (at first 2.19 Å away) moves about 0.35 Å outwards. At a charge of +1, with one unpaired electron, its 2 nearest Mg (at first 1.98 Å away) move about 0.25 Å outwards, its nearest Zn (at first 1.98 Å away) moves about 0.2 Å outwards, and its nearest Cd (at first 2.19 Å away) moves about 0.2 Å inwards. At a charge of 0, its 2 nearest Mg (at first 1.98 Å away) move about 0.1 Å outwards, its nearest Zn (at first 1.98 Å away) moves about 0.15 Å inwards, and its nearest Cd (at first 2.19 Å away) moves about 0.45 Å inwards.", "No run was made at a negative charge, since the search stops where PBEsol shows no level of the defect's own for more electrons, so such a state isn't ruled out.", "The charge +1 is stable by only 0.08 eV, which is within this method's error, so it may not be stable at all. HSE06 often makes so wide a gap too narrow, by a few tenths of an eV or, in the widest, by over 2 eV, so levels may lie further from one edge or both than is given, and one just inside the true gap may be missed."]}, "run_times": {"this_property": ["Our DFT code, r²SCAN single point (8 atoms, 5×5×5 k-mesh): 4 s on 4 vCPUs (AMD EPYC 9R45).", "Our DFT code, HSE06 single point with band energies (8 atoms, 5×5×5 k-mesh, bands at 1 k-point): 26 s on 16 vCPUs (Intel Xeon).", "Our DFT code, r²SCAN single point with band energies (8 atoms, 6×6×6 k-mesh, bands at 4 k-points): 7 s on 4 vCPUs (Intel Xeon).", "Our DFT code, r²SCAN DFPT Γ-point phonons, permittivity and Born charges with their ground state (8 atoms, 128 k-points, further k-points of its own for the field's response): 39 s on 4 vCPUs (AMD EPYC).", "pydefect, finite-size charge corrections, 8 runs: 2 to 3 s each on 4 vCPUs (AMD EPYC), summing to 18 s.", "Its runs, timed or not, include those on the perfect crystal, and the semilocal search for the defect's structures."]}}